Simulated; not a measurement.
{"formula": "CsAgIn2Br8", "space_group": "P-3", "property": "relaxed structure and formation energy", "method": {"name": "r²SCAN+rVV10", "program": "dft"}, "notes": ["A learned potential took the relaxation's first steps, and DFT finished it. No distortion of lower symmetry was looked for, except any that an order of spins or orbitals brings, so the crystal may be unstable against one.", "The hull is built from a list of measured and predicted phases of these elements, in the same method. Most of those were relaxed by a learned potential and then loosely by DFT, which in a few left the potential's cell as it was.", "In our tests the cohesive energies of 22 transition metals missed by 0.4 eV per atom on average, and a compound carries its elements' errors in proportion.", "A label such as Br1 counts that element's sites, in the structure's order.", "The formation energy is relative to bcc Cs, fcc Ag, fcc In and solid Br₂.", "Our list of phases has no other structure of this formula, so none was compared.", "r²SCAN+rVV10 puts Cu's and Ag's filled d levels too high, so such a compound's gap is typically 1 to 2 eV too narrow, and can close."], "structure": {"cell": {"a": 6.893, "c": 9.795}, "sites": [["Cs", "1a", 0, 0, 0], ["Ag", "1b", 0, 0, 0.5], ["In", "2d", "1/3", "2/3", 0.2556], ["Br", "2d", "1/3", "2/3", -0.002], ["Br", "6g", 0.0223, 0.3418, 0.6714]], "relaxed_in": "r²SCAN+rVV10", "before_relaxation": {"source": "a calculated one from the Alexandria database", "space_group": "P-3", "cell": {"a": 7.165, "c": 10.31}, "sites": [["Cs", "1a", 0, 0, 0], ["Ag", "1b", 0, 0, 0.5], ["In", "2d", "1/3", "2/3", 0.2588], ["Br", "2d", "1/3", "2/3", 0.0114], ["Br", "6g", 0.0042, 0.3244, 0.6706]]}}, "values": {"formation_energy_eV_per_atom": -1.087, "energy_above_hull_meV_per_atom": 30, "cohesive_energy_eV_per_atom": 2.85, "band_gap_eV": 2.36, "gap_is_direct": false, "least_direct_gap_eV": 2.37, "density_g_per_cm3": 4.57, "volume_Å3_per_atom": 33.59, "magnetic_order": "none", "dimensions_of_bonding": 3, "is_polar": false, "nearest_neighbours_Å": {"In–Br": 2.52, "Ag–Br": 2.83, "Cs–Br": 3.95}, "neighbours": {"Cs": "12 Br (6 at 3.95 and 6 at 3.98 Å) [CsBr₁₂ cuboctahedron]", "Ag": "6 Br at 2.83 Å [AgBr₆ octahedron]", "In": "4 Br (1 at 2.52 and 3 at 2.53 Å) [InBr₄ tetrahedron]", "Br1": "1 In at 2.52 Å and 3 Cs at 3.98 Å", "Br2": "1 In at 2.53 Å, 1 Ag at 2.83 Å (In–Br–Ag 120°) and 1 Cs at 3.95 Å"}, "lowest_mixture_of_other_formulas": [{"formula": "InBr3", "space_group": "C2/m", "share_of_atoms": 0.444, "formation_energy_eV_per_atom": -1.007, "structure_is_from": "the Materials Project"}, {"formula": "Cs3In2Br9", "space_group": "P6_3/mmc", "share_of_atoms": 0.389, "formation_energy_eV_per_atom": -1.537, "structure_is_from": "Alexandria"}, {"formula": "AgBr", "space_group": "Fm-3m", "share_of_atoms": 0.167, "formation_energy_eV_per_atom": -0.436, "structure_is_from": "the Materials Project"}], "energy_above_that_mixture_meV_per_atom": 30}, "notes_on_the_results": {"notes": ["Through its 6 Br, Ag shares corners with 6 In. Through its 4 Br, In shares corners with 3 Ag. That count leaves out Cs.", "No moments survive from a start with parallel spins.", "The band gap is indirect, from M to Γ. The least direct gap lies at Γ."], "on_the_method": {"known_error": "On compounds with a large volume per atom in our tests, it missed measured formation enthalpies by 0.06 eV per atom and volumes by 1.7% on average. Its competing phases and elements may have used any of our builds. Put on one zero, their energies agreed within 0.13 meV per atom in nine of ten, but about one magnetic run in fifty ended in another state."}}, "run_times": {"relaxation_and_ground_state": ["r²SCAN+rVV10 single point (12 atoms, 24 k-points, spin-polarised): 13 s on 4 vCPUs (Intel Xeon).", "r²SCAN+rVV10 single point (12 atoms, 150 k-points): 9 s on 16 vCPUs (Intel Xeon).", "r²SCAN+rVV10 relaxation (12 atoms, 24 k-points, 6 steps): 9 s on 16 vCPUs (Intel Xeon).", "r²SCAN+rVV10 single point with band energies (12 atoms, 24 k-points, bands at 31 k-points): 6 s on 16 vCPUs (Intel Xeon).", "r²SCAN+rVV10 single point with band energies (12 atoms, 24 k-points, bands at 10 k-points): 15 s on 4 vCPUs (Intel Xeon).", "Together these used 8.3 vCPU-minutes."]}}